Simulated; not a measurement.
{"formula": "VTe", "space_group": "P4/nmm", "property": "orbital make-up of the electronic states", "method": {"name": "r²SCAN+rVV10, with Löwdin's projections of the states", "program": "our DFT code", "known_error": "In our tests on 61 crystals, our DFT code and VASP agreed within 0.05 eV on a centre and 1 point on a share nine times in ten, but another choice of orbitals often changes a share by 10 to 60% of itself, and typically moves a centre by 0.1 eV, or by 0.3 for an early metal's d and 0.7 for a metal's p."}, "notes": ["Our DFT code projects the states on free atoms' orbitals, made orthogonal by Löwdin's method, and our own script averages over energy, so counts and shares are approximate.", "A shell's centre is the mean energy of the middle 80% of its filled states, over all its element's atoms, and its marks are the means around their 10% and 90% points. Its count includes its share of the bonds, so a formally empty shell has one too.", "Energies are from the valence-band top, and states are counted down to −17 eV. A shell may have gaps between its marks, so its centre is a mean and needn't be a level. Weight in a distant band can pull a mark far out, and the centre too.", "The shares of the highest filled and the lowest empty state are means over any states that are degenerate with them. Those within 0.3 eV can differ, since a flatter band nearby can outweigh that state.", "The rest of the states lies in shells that aren't named, such as most elements' outer s, or in no orbital, as between the atoms. Most metals' empty p shells aren't projected on, so their neighbours' counts and shares take in part of that weight.", "These states are calculated without spin–orbit coupling, which would split Te 5p, and could mix or swap the make-up of the band edges.", "The remaining notes are on the crystal's structure and ground state.", "The ground state's two gaps alone don't show whether spin–orbit coupling has inverted the bands.", "r²SCAN+rVV10 can choose the wrong magnetic order, or give one to a crystal that really has none."], "caution": "The crystal's structure or ground state is in some doubt; see the notes after the results.", "structure": {"origin_choice": 2, "cell": {"a": 3.893, "c": 6.714}, "sites": [["V", "2a", 0.75, 0.25, 0], ["Te", "2c", 0.25, 0.25, 0.2773]], "relaxed_in": "r²SCAN+rVV10", "starting_structure": "a calculated one from the Alexandria database"}, "values": {"filled_shells": {"V 3d": {"electrons_per_atom": 3.9, "centre_eV": -1.81, "lower_mark_eV": -4.0, "upper_mark_eV": -0.7}, "Te 5s": {"electrons_per_atom": 1.8, "centre_eV": -11.66, "lower_mark_eV": -12.2, "upper_mark_eV": -8.2}, "Te 5p": {"electrons_per_atom": 4.4, "centre_eV": -3.3, "lower_mark_eV": -4.8, "upper_mark_eV": -1.6}}, "shares_within_0.3_eV_of_the_valence_band_top_percent": {"Te 5p": 46, "V 3d": 46, "Te 5s": 1, "the rest": 7}, "shares_within_0.3_eV_of_the_conduction_band_bottom_percent": {"V 3d": 84, "Te 5p": 11, "the rest": 4}, "shares_of_the_highest_filled_state_percent": {"Te 5p": 60, "V 3d": 31, "Te 5s": 1, "the rest": 8}, "shares_of_the_lowest_empty_state_percent": {"V 3d": 84, "Te 5p": 12, "Te 5s": 1, "the rest": 2}}, "ground_state": {"method": "r²SCAN+rVV10", "program": "our DFT code", "energy_above_hull_meV_per_atom": 307, "magnetic_order": "antiferromagnetic"}, "notes_on_the_results": {"notes": ["The remaining notes are on the crystal's structure and ground state.", "The crystal's relaxation began in space group Pmmn with 4 atoms in the primitive cell, and ended within 0.03 Å of the higher symmetry of space group P4/nmm.", "The crystal lies 307 meV per atom above another structure of this formula, in space group P6_3/mmc.", "In its magnetic order, a distortion strains the crystal by up to 0.7%, which is averaged out in the structure that is given.", "Calculated moments can open a gap as narrow as this crystal's in one that is really a metal, as r²SCAN's do in TaSe₂, though a real gap may also be wider."]}, "run_times": {"this_property": ["Our DFT code, r²SCAN+rVV10 single point with density of states (8 atoms, 6×6×6 k-mesh, 11×11×11 k-mesh for the density of states, spin-polarised): 55 s on 16 vCPUs (AMD EPYC)."]}}